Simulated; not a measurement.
{"material": "amorphous Hf₀.₆Ta₀.₄O₂.₂ on Ga₂AsP", "family": "amorphous insulators on silicon, germanium and other cubic channels", "design": {"channel": "Ga2AsP", "host": "Hf", "guest": "Ta", "share": 0.4, "nitrogen": 0}, "what": "one periodic stack of amorphous Hf₀.₆Ta₀.₄O₂.₂ and Ga₂AsP(001), with two interfaces", "formula": "Ga48Hf21Ta14As20O89P20", "method": "A stack is periodic, with two abrupt interfaces on Ga₂AsP(001), and has no native oxide, interlayer, hydrogen or fixed charge. Both of the channel's faces end in Ga. The insulator has just enough extra anions to take the electrons of the faces' cut bonds. The channel is an unstrained, ordered cell of eight atoms, and not a random alloy. The insulator was melted and quenched between the faces by the learned potential PET-MAD, with every mass set to 25 u, under restraints that keep the channel whole, its back bonds free of anions, the anions apart and the film unpolarised. Then r²SCAN relaxed it for up to about eight steps at one k-point, with the channel's inner planes held, and lined up the two sides by the potentials at their atoms. The insulator's edges are medians over 6 cells of the glass alone, which PET-MAD quenched and r²SCAN relaxed. They are from PBE0 with 1/ε∞ of exact exchange, in one snapshot of PET-MAD's zero-point and 300 K vibrations. The channel's edges are HSE06's at r²SCAN's lattice, with the valence edge raised as spin–orbit coupling raises r²SCAN's. The code is our DFT code, but for the channel's lattice and spin–orbit shift and the glass's ε∞, which are VASP's.", "check_against_measurements": {"summary": "This method failed its check, against internal photoemission from one group on 12 channels and photoemission from seven groups on silicon. Between channels, a change in the insulator's conduction edge over the channel's valence edge was 0.68 eV off (root mean square), where 0.5 was allowed and predicting no change gives 0.70. A change of insulator was 0.69 eV off for electrons, against 0.64, and 0.87 for holes, against 0.92. Without silica, both were about twice as far off as predicting no change. Against internal photoemission, the conduction edges of insulators other than silica lay 0.5 eV too low on silicon, on average, and 0.5 eV too high on germanium. Barriers for holes were 0.7 eV too high on average, and Al₂O₃'s and HfO₂'s on silicon 0.9 to 2.3 eV too high. Nine of the alloy channels weren't compared, SiGe among them. The channel's gap, which the barrier for electrons subtracts, is unchecked, as are the density, the permittivity and the bonds.", "properties": {}}, "caveats": ["The potential feels no long-range field, and it sets where the ions near the interface end up, and so the interface's dipole. Melting eight pairs again in r²SCAN moved their mean barriers by up to 0.7 eV, and the standard errors leave that out.", "A stack has a gap if r²SCAN gives it over 0.3 eV at its one k-point. The others are averaged in, and the mean is unsound if they are the majority.", "By our own rule, a cell is partly crystallised if its cations' strongest Bragg peak is over half a perfect crystal's. Glassy ones have 0.15 to 0.4 of it, and some lie between.", "The hybrid's gaps of these glasses can miss those of real films by about 2 eV either way. Silica's is 9.9 eV against a measured 8.9 (Afanas'ev and Stesmans, 2000)."], "this_stack": {"electron_barrier_ev": 1.344, "hole_barrier_ev": 2.751, "r2scan_gap_at_one_k_point_ev": 2.044}, "mean_of_all_stacks": {"electron_barrier_ev": 1.275, "hole_barrier_ev": 2.821, "percent_with_a_gap": 90.0}, "partly_crystallised": false, "strongest_bragg_peak_of_the_cations": 0.289, "mean_atom_of_the_channel_faces": {"bonds_to_insulator_anions": 2.062, "bonds_to_insulator_cations": 0.0, "bonds_along_the_face": 0.0, "share_with_under_four_bonds": 0.0}, "largest_force_left_ev_angstrom": 0.036, "quench_ps": 13.8, "structure_from_learned_potential": {"lattice_angstrom": [[11.115, 0.0, 0.0], [0.0, 11.115, 0.0], [0.0, 0.0, 29.963]], "sites_fractional": [["Ga", 0.9675, 0.9562, 0.4579], ["Ga", 0.2074, 0.2608, 0.4751], ["Ga", 0.0167, 0.5377, 0.464], ["Ga", 0.2379, 0.7563, 0.4626], ["Ga", 0.4725, 0.9945, 0.4652], ["Ga", 0.7075, 0.2172, 0.4638], ["Ga", 0.5364, 0.5138, 0.4691], ["Ga", 0.744, 0.7445, 0.4596], ["P", 0.1158, 0.3835, 0.42], ["As", 0.3509, 0.1358, 0.4238], ["P", 0.1212, 0.8735, 0.4133], ["As", 0.3765, 0.619, 0.423], ["P", 0.6218, 0.3714, 0.4179], ["As", 0.8662, 0.12, 0.4211], ["P", 0.6131, 0.8773, 0.4204], ["As", 0.8688, 0.6212, 0.4134], ["Ga", 0.0005, 0.2522, 0.3732], ["Ga", 0.2443, 0.0044, 0.3715], ["Ga", 0.0013, 0.7456, 0.3691], ["Ga", 0.2472, 0.4978, 0.3731], ["Ga", 0.494, 0.2467, 0.3735], ["Ga", 0.7391, 0.9964, 0.372], ["Ga", 0.4988, 0.7467, 0.373], ["Ga", 0.742, 0.4926, 0.37], ["P", 0.125, 0.125, 0.3246], ["As", 0.375, 0.375, 0.3246], ["P", 0.125, 0.625, 0.3246], ["As", 0.375, 0.875, 0.3246], ["P", 0.625, 0.125, 0.3246], ["As", 0.875, 0.375, 0.3246], ["P", 0.625, 0.625, 0.3246], ["As", 0.875, 0.875, 0.3246], ["Ga", 0.0044, 0.0, 0.2782], ["Ga", 0.2456, 0.25, 0.2782], ["Ga", 0.0044, 0.5, 0.2782], ["Ga", 0.2456, 0.75, 0.2782], ["Ga", 0.5044, 0.0, 0.2782], ["Ga", 0.7456, 0.25, 0.2782], ["Ga", 0.5044, 0.5, 0.2782], ["Ga", 0.7456, 0.75, 0.2782], ["P", 0.125, 0.375, 0.2319], ["As", 0.375, 0.125, 0.2319], ["P", 0.125, 0.875, 0.2319], ["As", 0.375, 0.625, 0.2319], ["P", 0.625, 0.375, 0.2319], ["As", 0.875, 0.125, 0.2319], ["P", 0.625, 0.875, 0.2319], ["As", 0.875, 0.625, 0.2319], ["Ga", 0.0044, 0.25, 0.1855], ["Ga", 0.2456, 0.0, 0.1855], ["Ga", 0.0044, 0.75, 0.1855], ["Ga", 0.2456, 0.5, 0.1855], ["Ga", 0.5044, 0.25, 0.1855], ["Ga", 0.7456, 0.0, 0.1855], ["Ga", 0.5044, 0.75, 0.1855], ["Ga", 0.7456, 0.5, 0.1855], ["P", 0.125, 0.125, 0.1391], ["As", 0.375, 0.375, 0.1391], ["P", 0.125, 0.625, 0.1391], ["As", 0.375, 0.875, 0.1391], ["P", 0.625, 0.125, 0.1391], ["As", 0.875, 0.375, 0.1391], ["P", 0.625, 0.625, 0.1391], ["As", 0.875, 0.875, 0.1391], ["Ga", 0.9999, 0.0032, 0.0926], ["Ga", 0.2478, 0.2508, 0.0915], ["Ga", 0.015, 0.4932, 0.089], ["Ga", 0.2485, 0.7437, 0.0918], ["Ga", 0.5089, 0.996, 0.0938], ["Ga", 0.7522, 0.2464, 0.0917], ["Ga", 0.5065, 0.4953, 0.0938], ["Ga", 0.756, 0.7412, 0.0925], ["P", 0.1444, 0.3746, 0.0394], ["As", 0.381, 0.1202, 0.0487], ["P", 0.1228, 0.8754, 0.0487], ["As", 0.3725, 0.6053, 0.0452], ["P", 0.6274, 0.3702, 0.0481], ["As", 0.8771, 0.1237, 0.0404], ["P", 0.6318, 0.8702, 0.0488], ["As", 0.8864, 0.621, 0.0423], ["Ga", 0.0469, 0.2197, 0.9986], ["Ga", 0.2437, 0.0015, 0.0057], ["Ga", 0.9854, 0.7877, 0.9992], ["Ga", 0.2951, 0.4802, 0.9782], ["Ga", 0.5118, 0.2398, 0.0021], ["Ga", 0.7319, 0.9961, 0.9964], ["Ga", 0.5255, 0.7191, 0.0104], ["Ga", 0.7429, 0.4949, 0.0004], ["O", 0.2035, 0.6611, 0.6662], ["O", 0.871, 0.0001, 0.839], ["O", 0.3809, 0.0925, 0.7406], ["Hf", 0.2172, 0.034, 0.9045], ["O", 0.0607, 0.9221, 0.6793], ["Ta", 0.8765, 0.9719, 0.9047], ["O", 0.306, 0.6191, 0.9444], ["O", 0.6734, 0.6955, 0.6232], ["O", 0.2897, 0.918, 0.9556], ["O", 0.8759, 0.6923, 0.7828], ["Hf", 0.002, 0.7943, 0.5403], ["O", 0.607, 0.7232, 0.7798], ["O", 0.7176, 0.3895, 0.8463], ["O", 0.3786, 0.733, 0.8467], ["O", 0.7125, 0.4795, 0.5693], ["Hf", 0.355, 0.8017, 0.5553], ["O", 0.7237, 0.2933, 0.5185], ["O", 0.9086, 0.2239, 0.5657], ["O", 0.9762, 0.7063, 0.6912], ["O", 0.0992, 0.8574, 0.7755], ["O", 0.5546, 0.7691, 0.558], ["O", 0.1458, 0.6091, 0.7532], ["O", 0.9253, 0.2957, 0.859], ["Hf", 0.5357, 0.8229, 0.8334], ["O", 0.8265, 0.6291, 0.9269], ["O", 0.057, 0.7252, 0.9477], ["O", 0.4866, 0.4211, 0.519], ["O", 0.9371, 0.4502, 0.5075], ["Hf", 0.1613, 0.7771, 0.7146], ["O", 0.0112, 0.4727, 0.6932], ["Hf", 0.0333, 0.1003, 0.5622], ["O", 0.6154, 0.9758, 0.7511], ["O", 0.0283, 0.9647, 0.5153], ["Ta", 0.9376, 0.8426, 0.6468], ["O", 0.2115, 0.3953, 0.9297], ["Hf", 0.2737, 0.1692, 0.7865], ["O", 0.7929, 0.1158, 0.9163], ["O", 0.1009, 0.1118, 0.624], ["Ta", 0.3261, 0.4801, 0.5532], ["O", 0.7524, 0.4514, 0.7533], ["O", 0.4673, 0.9109, 0.8889], ["O", 0.3224, 0.1573, 0.6521], ["O", 0.2505, 0.3884, 0.5108], ["O", 0.8287, 0.9182, 0.7635], ["O", 0.6413, 0.9884, 0.8437], ["Ta", 0.7341, 0.0533, 0.793], ["Hf", 0.5984, 0.5615, 0.7458], ["Hf", 0.5662, 0.0526, 0.9081], ["Hf", 0.7093, 0.8178, 0.7285], ["O", 0.8745, 0.8325, 0.4821], ["Ta", 0.4337, 0.9333, 0.7284], ["O", 0.058, 0.7271, 0.8475], ["O", 0.094, 0.6739, 0.4912], ["O", 0.6002, 0.1061, 0.9747], ["Hf", 0.5411, 0.8193, 0.6306], ["O", 0.7378, 0.6434, 0.71], ["O", 0.9462, 0.4561, 0.6014], ["Hf", 0.8923, 0.5713, 0.7353], ["O", 0.2811, 0.9263, 0.6872], ["O", 0.3984, 0.1741, 0.5598], ["O", 0.6547, 0.6304, 0.9824], ["Hf", 0.5508, 0.2599, 0.543], ["O", 0.519, 0.441, 0.7852], ["O", 0.4235, 0.9243, 0.7957], ["Hf", 0.8359, 0.3299, 0.7957], ["O", 0.4851, 0.5484, 0.6973], ["O", 0.1853, 0.2236, 0.8777], ["O", 0.2492, 0.4356, 0.6925], ["Hf", 0.351, 0.7719, 0.9173], ["Hf", 0.0601, 0.5625, 0.6362], ["Ta", 0.5461, 0.3326, 0.8307], ["O", 0.7522, 0.3948, 0.953], ["O", 0.9766, 0.4304, 0.7744], ["Ta", 0.6875, 0.7352, 0.9287], ["O", 0.0279, 0.504, 0.8871], ["O", 0.349, 0.6318, 0.5296], ["O", 0.6511, 0.2081, 0.7985], ["O", 0.3631, 0.8712, 0.4914], ["O", 0.1804, 0.8143, 0.5585], ["Ta", 0.4498, 0.1029, 0.6158], ["O", 0.6927, 0.9142, 0.9317], ["O", 0.2249, 0.0339, 0.8277], ["O", 0.8818, 0.8986, 0.9702], ["O", 0.8574, 0.165, 0.7735], ["O", 0.5979, 0.227, 0.8891], ["O", 0.9809, 0.2863, 0.9452], ["O", 0.831, 0.7087, 0.5483], ["O", 0.3869, 0.1214, 0.9149], ["Ta", 0.1867, 0.0716, 0.6759], ["O", 0.3997, 0.717, 0.6217], ["Ta", 0.8576, 0.3852, 0.5551], ["O", 0.2096, 0.3389, 0.7822], ["Hf", 0.3557, 0.2978, 0.9036], ["O", 0.0342, 0.0123, 0.906], ["O", 0.1598, 0.1162, 0.9711], ["Ta", 0.6842, 0.65, 0.5628], ["O", 0.1506, 0.1465, 0.7285], ["O", 0.4242, 0.4478, 0.6043], ["O", 0.5909, 0.1932, 0.6042], ["O", 0.4359, 0.9453, 0.5884], ["O", 0.9472, 0.9307, 0.5926], ["Hf", 0.9441, 0.836, 0.8105], ["Hf", 0.7685, 0.2943, 0.9026], ["O", 0.5073, 0.995, 0.6648], ["Ta", 0.0654, 0.3385, 0.8967], ["O", 0.1294, 0.1774, 0.517], ["Hf", 0.2565, 0.8516, 0.8152], ["O", 0.8648, 0.8045, 0.8794], ["O", 0.4134, 0.3436, 0.967], ["O", 0.2031, 0.5147, 0.5973], ["O", 0.4048, 0.229, 0.8288], ["O", 0.9937, 0.712, 0.6065], ["O", 0.7844, 0.876, 0.6688], ["O", 0.461, 0.4184, 0.8753], ["O", 0.5385, 0.8011, 0.7], ["O", 0.2189, 0.8636, 0.8816], ["Hf", 0.3542, 0.5499, 0.6546], ["O", 0.6481, 0.6271, 0.4922], ["Ta", 0.1415, 0.4471, 0.7405], ["Ta", 0.9805, 0.6649, 0.8985], ["O", 0.3187, 0.7946, 0.7483], ["O", 0.6258, 0.7011, 0.8748], ["O", 0.5733, 0.1297, 0.4921], ["O", 0.5144, 0.7676, 0.9515]]}, "structure_after_r2scan": {"lattice_angstrom": [[11.115, 0.0, 0.0], [0.0, 11.115, 0.0], [0.0, 0.0, 29.963]], "sites_fractional": [["Ga", 0.9696, 0.962, 0.4566], ["Ga", 0.2186, 0.2648, 0.4744], ["Ga", 0.0099, 0.5246, 0.4611], ["Ga", 0.2143, 0.7443, 0.4703], ["Ga", 0.5019, 0.016, 0.463], ["Ga", 0.7204, 0.2319, 0.4619], ["Ga", 0.5395, 0.522, 0.4681], ["Ga", 0.7482, 0.7495, 0.4587], ["P", 0.121, 0.382, 0.4186], ["As", 0.3585, 0.1394, 0.4233], ["P", 0.124, 0.872, 0.4151], ["As", 0.3738, 0.6287, 0.426], ["P", 0.6242, 0.3782, 0.4167], ["As", 0.8711, 0.1254, 0.4195], ["P", 0.6228, 0.8832, 0.418], ["As", 0.869, 0.622, 0.4126], ["Ga", 0.005, 0.2533, 0.372], ["Ga", 0.2472, 0.0049, 0.3725], ["Ga", 0.004, 0.7474, 0.3695], ["Ga", 0.2511, 0.5028, 0.3735], ["Ga", 0.4968, 0.2497, 0.373], ["Ga", 0.7446, 0.0001, 0.3704], ["Ga", 0.5, 0.7509, 0.3738], ["Ga", 0.743, 0.4957, 0.3688], ["P", 0.125, 0.125, 0.3246], ["As", 0.375, 0.375, 0.3246], ["P", 0.125, 0.625, 0.3246], ["As", 0.375, 0.875, 0.3246], ["P", 0.625, 0.125, 0.3246], ["As", 0.875, 0.375, 0.3246], ["P", 0.625, 0.625, 0.3246], ["As", 0.875, 0.875, 0.3246], ["Ga", 0.0044, 0.0, 0.2782], ["Ga", 0.2456, 0.25, 0.2782], ["Ga", 0.0044, 0.5, 0.2782], ["Ga", 0.2456, 0.75, 0.2782], ["Ga", 0.5044, 0.0, 0.2782], ["Ga", 0.7456, 0.25, 0.2782], ["Ga", 0.5044, 0.5, 0.2782], ["Ga", 0.7456, 0.75, 0.2782], ["P", 0.125, 0.375, 0.2319], ["As", 0.375, 0.125, 0.2319], ["P", 0.125, 0.875, 0.2319], ["As", 0.375, 0.625, 0.2319], ["P", 0.625, 0.375, 0.2319], ["As", 0.875, 0.125, 0.2319], ["P", 0.625, 0.875, 0.2319], ["As", 0.875, 0.625, 0.2319], ["Ga", 0.0044, 0.25, 0.1855], ["Ga", 0.2456, 0.0, 0.1855], ["Ga", 0.0044, 0.75, 0.1855], ["Ga", 0.2456, 0.5, 0.1855], ["Ga", 0.5044, 0.25, 0.1855], ["Ga", 0.7456, 0.0, 0.1855], ["Ga", 0.5044, 0.75, 0.1855], ["Ga", 0.7456, 0.5, 0.1855], ["P", 0.125, 0.125, 0.1391], ["As", 0.375, 0.375, 0.1391], ["P", 0.125, 0.625, 0.1391], ["As", 0.375, 0.875, 0.1391], ["P", 0.625, 0.125, 0.1391], ["As", 0.875, 0.375, 0.1391], ["P", 0.625, 0.625, 0.1391], ["As", 0.875, 0.875, 0.1391], ["Ga", 0.0004, 0.0024, 0.092], ["Ga", 0.2451, 0.2521, 0.0915], ["Ga", 0.0128, 0.4955, 0.0888], ["Ga", 0.2462, 0.7453, 0.0924], ["Ga", 0.5058, 0.9997, 0.0945], ["Ga", 0.7523, 0.2458, 0.0916], ["Ga", 0.5054, 0.4961, 0.0937], ["Ga", 0.7562, 0.7424, 0.0924], ["P", 0.1412, 0.377, 0.0399], ["As", 0.3806, 0.1242, 0.048], ["P", 0.1288, 0.8788, 0.048], ["As", 0.3654, 0.605, 0.0454], ["P", 0.6292, 0.3731, 0.0482], ["As", 0.876, 0.1226, 0.039], ["P", 0.6288, 0.8729, 0.0504], ["As", 0.8889, 0.6289, 0.0407], ["Ga", 0.0478, 0.2221, 0.9983], ["Ga", 0.2456, 0.0072, 0.0033], ["Ga", 0.9995, 0.7904, 0.9961], ["Ga", 0.3001, 0.4915, 0.9757], ["Ga", 0.509, 0.2485, 0.0022], ["Ga", 0.715, 0.009, 0.9982], ["Ga", 0.517, 0.7245, 0.0138], ["Ga", 0.7433, 0.5009, 0.0012], ["O", 0.2262, 0.6663, 0.6654], ["O", 0.8877, 0.0138, 0.8361], ["O", 0.4054, 0.0993, 0.7381], ["Hf", 0.2271, 0.0448, 0.9002], ["O", 0.0857, 0.9229, 0.6782], ["Ta", 0.8936, 0.9824, 0.9062], ["O", 0.3174, 0.6264, 0.9406], ["O", 0.6962, 0.6993, 0.6216], ["O", 0.2883, 0.9275, 0.9517], ["O", 0.8869, 0.717, 0.7736], ["Hf", 0.0079, 0.7972, 0.5361], ["O", 0.6299, 0.7313, 0.7811], ["O", 0.7313, 0.4052, 0.8482], ["O", 0.3956, 0.7463, 0.8453], ["O", 0.7218, 0.4778, 0.5704], ["Hf", 0.3917, 0.8116, 0.5473], ["O", 0.7406, 0.296, 0.5184], ["O", 0.9202, 0.2267, 0.5708], ["O", 0.9962, 0.7035, 0.6853], ["O", 0.1228, 0.8586, 0.7759], ["O", 0.5771, 0.7755, 0.5581], ["O", 0.1666, 0.6149, 0.7513], ["O", 0.9352, 0.2978, 0.8576], ["Hf", 0.5583, 0.8337, 0.8337], ["O", 0.8292, 0.6638, 0.9328], ["O", 0.075, 0.7223, 0.9459], ["O", 0.4996, 0.4217, 0.517], ["O", 0.9448, 0.4347, 0.5063], ["Hf", 0.1875, 0.7809, 0.7135], ["O", 0.0248, 0.4765, 0.6916], ["Hf", 0.0447, 0.1042, 0.5618], ["O", 0.6424, 0.9808, 0.7512], ["O", 0.0303, 0.9723, 0.514], ["Ta", 0.9618, 0.8462, 0.6455], ["O", 0.2146, 0.4042, 0.9294], ["Hf", 0.297, 0.1792, 0.7828], ["O", 0.7911, 0.1188, 0.9147], ["O", 0.1274, 0.1064, 0.6212], ["Ta", 0.3428, 0.4831, 0.5513], ["O", 0.7659, 0.4628, 0.7541], ["O", 0.4802, 0.9201, 0.8891], ["O", 0.3467, 0.1636, 0.6511], ["O", 0.2625, 0.3961, 0.5085], ["O", 0.8583, 0.9352, 0.7613], ["O", 0.659, 0.9949, 0.8444], ["Ta", 0.7621, 0.0636, 0.7927], ["Hf", 0.6133, 0.5736, 0.7442], ["Hf", 0.579, 0.0647, 0.9064], ["Hf", 0.741, 0.8223, 0.7305], ["O", 0.8759, 0.8392, 0.4826], ["Ta", 0.4626, 0.9402, 0.7269], ["O", 0.0536, 0.7106, 0.8448], ["O", 0.0758, 0.6582, 0.4906], ["O", 0.5966, 0.1159, 0.9742], ["Hf", 0.5593, 0.8179, 0.6311], ["O", 0.753, 0.6469, 0.7074], ["O", 0.9611, 0.4691, 0.6], ["Hf", 0.906, 0.5752, 0.7328], ["O", 0.3069, 0.9305, 0.6853], ["O", 0.4212, 0.1719, 0.5586], ["O", 0.6419, 0.6298, 0.9846], ["Hf", 0.5692, 0.2674, 0.5435], ["O", 0.5377, 0.4532, 0.785], ["O", 0.4502, 0.9336, 0.7942], ["Hf", 0.8473, 0.3394, 0.7959], ["O", 0.4996, 0.5492, 0.6963], ["O", 0.1971, 0.236, 0.876], ["O", 0.2596, 0.4392, 0.6896], ["Hf", 0.3553, 0.7821, 0.9144], ["Hf", 0.0785, 0.57, 0.6346], ["Ta", 0.5615, 0.3475, 0.8315], ["O", 0.7599, 0.4069, 0.9522], ["O", 0.9901, 0.4409, 0.7735], ["Ta", 0.6759, 0.7437, 0.9347], ["O", 0.0119, 0.5039, 0.8934], ["O", 0.3807, 0.6332, 0.5292], ["O", 0.6782, 0.2201, 0.8037], ["O", 0.4238, 0.9014, 0.4949], ["O", 0.2078, 0.8085, 0.5305], ["Ta", 0.4717, 0.1046, 0.615], ["O", 0.7021, 0.9184, 0.939], ["O", 0.2503, 0.0473, 0.8249], ["O", 0.9225, 0.9134, 0.9641], ["O", 0.872, 0.1805, 0.7684], ["O", 0.6051, 0.2433, 0.891], ["O", 0.9812, 0.2847, 0.9442], ["O", 0.8492, 0.7007, 0.547], ["O", 0.3964, 0.1325, 0.9121], ["Ta", 0.2123, 0.0742, 0.674], ["O", 0.4245, 0.7111, 0.6219], ["Ta", 0.8704, 0.3853, 0.5569], ["O", 0.2271, 0.3463, 0.7796], ["Hf", 0.3633, 0.3085, 0.9024], ["O", 0.0453, 0.0407, 0.8994], ["O", 0.1632, 0.1245, 0.9706], ["Ta", 0.7003, 0.6484, 0.5618], ["O", 0.1723, 0.1503, 0.7259], ["O", 0.4391, 0.4411, 0.6021], ["O", 0.6108, 0.1973, 0.6043], ["O", 0.4467, 0.9433, 0.5914], ["O", 0.9642, 0.9338, 0.591], ["Hf", 0.9648, 0.846, 0.8098], ["Hf", 0.7793, 0.3027, 0.903], ["O", 0.533, 0.9983, 0.6648], ["Ta", 0.0698, 0.3425, 0.8973], ["O", 0.1406, 0.1842, 0.5176], ["Hf", 0.2831, 0.8654, 0.8122], ["O", 0.8876, 0.8236, 0.8768], ["O", 0.4159, 0.353, 0.9662], ["O", 0.2219, 0.5235, 0.5956], ["O", 0.426, 0.2382, 0.8251], ["O", 0.0282, 0.7232, 0.6018], ["O", 0.812, 0.8776, 0.6699], ["O", 0.4667, 0.4304, 0.8739], ["O", 0.5652, 0.8037, 0.7007], ["O", 0.2224, 0.8724, 0.8764], ["Hf", 0.3727, 0.5489, 0.6522], ["O", 0.6559, 0.631, 0.4922], ["Ta", 0.1555, 0.4534, 0.7385], ["Ta", 0.9816, 0.6715, 0.8992], ["O", 0.3439, 0.8023, 0.7468], ["O", 0.6321, 0.7111, 0.8783], ["O", 0.5928, 0.1425, 0.4904], ["O", 0.5069, 0.7821, 0.9558]]}, "definitions": "The barrier for holes is the channel's valence edge less the insulator's, and that for electrons is the insulator's conduction edge less the channel's. By our own rule, the glass's valence edge passes over one filled level for every 20 anions, which in oxides usually puts it 0.2 to 0.7 eV under the highest, and with nitrogen can put it further. Its conduction edge passes over up to as many empty levels that are spread over fewer than ten atoms.", "run_times": ["r²SCAN and HSE06 on the channel's crystal in our DFT code (8 atoms): 49 s on 16 vCPUs (AMD EPYC).", "melt, quench and vibrations of the glass with PET-MAD, 6 runs (96 atoms): 2,324 to 2,488 s each on 4 vCPUs (AMD EPYC).", "r²SCAN relaxation of the glass in our DFT code, 6 runs (96 atoms): 133 to 468 s each on 16 vCPUs (AMD EPYC, Intel Xeon).", "levels of the glass in our DFT code, once with HSE06 and twice with dielectric-dependent PBE0, 6 runs (96 atoms): 323 to 641 s each on 16 vCPUs (AMD EPYC, Intel Xeon).", "melt and quench of the insulator on the channel with PET-MAD, 10 runs (212 atoms): 892 to 2,143 s each on 16 vCPUs (AMD EPYC).", "r²SCAN relaxation of the stack in our DFT code, 10 runs (212 atoms): 195 to 753 s each on 16 vCPUs (AMD EPYC, Intel Xeon)."]}